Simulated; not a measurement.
{"step": "CH3NH* → CH3* + NH*", "face": "Al₃Ti(110)", "about": "Part of a network of reactions for the thermal atomic layer deposition of Al3Ti on itself. The slab was cut from the crystal at rev-vdW-DF2's lattice (a = 3.833, c = 8.610 Å), and is 8.1 Å thick, with its lowest 57% of atoms held and Al outermost. In rev-vdW-DF2 it had the lowest surface energy of 23 endings of 9 low-index faces that aren't polar, each in its smallest cell, at chemical potentials midway between those of the film's equilibria with its two neighbouring solids. In rev-vdW-DF2's tests of this slab with Cl, CO and an adatom, a finer k-mesh than the energies' moved an energy of adsorption by up to 0.03 eV (1.9%), a wider cell (where the site was the same) by 0.007 eV (0.5%), and more held layers by 0.07 eV (4.5%), where the percentages are of those energies' mean size.", "method": "Plane-wave PAW DFT in our DFT code. rev-vdW-DF2 made the structures and vibrations, from starts that learned potentials proposed, and r²SCAN+rVV10, optB88-vdW and RPBE are single points on those structures. optB88-vdW is close kin to rev-vdW-DF2, so their agreement shows little, and RPBE has no dispersion, so it binds large fragments too weakly. A star marks what is adsorbed. Each fragment is alone in its cell on a clean face, where a film that grows is crowded and rough. Energies are electronic, with no zero-point energy unless they say so. The slab is Al66Ti18, with its lowest 48 atoms held, in a cell of 1.40 nm² by 25 Å, with a dipole correction. Its k-mesh is 2×2 shifted for structures and 3×3 shifted for energies, which are extrapolated from a Gaussian smearing of 0.2 eV. Each energy had a search for lower electronic states. rev-vdW-DF2's also tested for a magnet, and the other methods have spin only where it found one. Wavenumbers are with the slab held still, so by the reduced mass the stretch of a bond to one of its atoms is too low, by up to about half where that atom is much the lighter. Reactants and products are each at their lowest found, and apart, from runs that aren't among those timed here. Atoms count as bonded within 1.22 times the sum of their covalent radii plus 0.1 Å, and hollows of different stacking aren't told apart.", "search": "The learned potential PET-MAD began 18 scans and 40 guesses with the bonds half made, and refined the lowest, which it also tried at 24 other places. Another learned potential climbed from 32 copies of the lowest tops. DFT tried 2 of the lowest paths, and a lower one may exist. Moves between sites and conformers are taken to be faster than the step. One calculator jumped between all these structures, which is the likely cause of any warning on its trajectory's energy.", "known_errors": ["Against 15 barriers of small molecules on Ru, Rh, Ir and NiAl, derived from measurements (three are those of functionals that match molecular beams, one of them RPBE), the mean absolute error was 0.41 eV (46% of the mean size) in rev-vdW-DF2, 0.50 (55%) in r²SCAN+rVV10, 0.35 (39%) in optB88-vdW and 0.16 (18%) in RPBE. On average rev-vdW-DF2 put the 7 from the gas 0.56 eV (77%) too low, the 5 splittings on the surface 0.29 eV (31%) too low and the 3 recombinations 0.28 eV (22%) too high. In rev-vdW-DF2, 29 differences between them of over 0.2 eV (0.87 on average) were 58% off, and 86% had the right sign. So rev-vdW-DF2 missed our pass mark (0.2 eV and 25%, with differences under 50% off and 85% right in sign). RPBE met it. Trends between faces are barely tested. No measured case had a halogen, a precursor or a large ligand, or was on Mo or a silicide.", "A random 162 steps were searched again on PET-MAD alone, about three times as hard and from another seed. In rev-vdW-DF2 its top was over 0.1 eV lower (about 14% of a typical barrier) in 24, and that much higher in 11. Only 10 of the lower ones were converged saddles that lead to the products, and those were at most 0.5 eV lower.", "As a test of the program alone, VASP made r²SCAN+rVV10 single points on the same structures for 1099 steps of smaller fragments without spin. Its barriers differed from our DFT code's by a mean 0.004 eV (0.6% of their mean size), and by at most 0.03."], "outcome": "The top is a saddle that was converged on DFT's forces, with a negative curvature along its mode. DFT relaxations from its two sides gave the structures before and after it. Those could stop at 0.05 eV/Å, so either may be a shelf and no true minimum.", "top_above_the_reactants_eV": {"rev-vdW-DF2": 1.75, "r²SCAN+rVV10": 1.87, "optB88-vdW": 1.72, "RPBE": 1.87, "range": "0.15 eV, 8% of their mean size (0.15 eV without RPBE)"}, "reaction_energy_eV": {"rev-vdW-DF2": -0.4, "r²SCAN+rVV10": -0.38, "optB88-vdW": -0.5, "RPBE": -0.31, "range": "0.19 eV, 48% of their mean size (0.12 eV without RPBE)", "signs": "agree"}, "rates": {"about": "By transition-state theory, at kT/h over the highest in free energy of the top and the two sides, with no tunnelling, diffusion or count of equivalent paths. Where two fragments meet, a constant is per site, and is to be multiplied by both coverages. The adsorbate's atoms vibrate harmonically on a rigid slab, with imaginary modes and those under 50 cm⁻¹ raised to that, which understates the entropy of what is loosely bound.", "°C": [200, 300, 400], "forward": {"rev-vdW-DF2_zero_point_change_to_the_top_eV": -0.15, "rev-vdW-DF2_prefactor_over_the_top_at_300_°C_per_s": "2.0e+13", "log10_rate_constant_per_s": {"rev-vdW-DF2": [-3.9, -0.8, 1.4], "r²SCAN+rVV10": [-5.1, -1.8, 0.5], "optB88-vdW": [-3.5, -0.4, 1.7], "RPBE": [-5.1, -1.8, 0.6], "range": [1.6, 1.4, 1.2], "range_without_RPBE": [1.6, 1.4, 1.2]}}, "backward": {"rev-vdW-DF2_zero_point_change_to_the_top_eV": -0.01, "rev-vdW-DF2_prefactor_over_the_top_at_300_°C_per_s": "2.4e+12", "log10_rate_constant_per_s": {"rev-vdW-DF2": [-10.4, -6.4, -3.6], "r²SCAN+rVV10": [-11.5, -7.3, -4.4], "optB88-vdW": [-11.2, -7.0, -4.1], "RPBE": [-10.8, -6.7, -3.9], "range": [1.1, 0.9, 0.8], "range_without_RPBE": [1.1, 0.9, 0.8]}}}, "in_rev-vdW-DF2": {"apart": {"CH3NH*": "N to 2 Al", "CH3*": "C to 1 Al", "NH*": "N to 2 Al and 1 Ti"}, "along_the_path": {"before": {"eV_against_the_top_on_the_structures_mesh": -1.76, "parting_C1–N5_Å": 1.49, "bonded": "N to 2 Al"}, "top": {"eV_against_the_top_on_the_structures_mesh": 0.0, "parting_C1–N5_Å": 2.09, "bonded": "C to 1 Al; N to 2 Al and 1 Ti"}, "after": {"eV_against_the_top_on_the_structures_mesh": -2.21, "parting_C1–N5_Å": 3.13, "bonded": "C to 1 Al; N to 2 Al and 1 Ti"}}, "at_the_top": {"bonds_to_the_slab_Å": {"C1–Al(s)": [2.43], "N5–Al(s)": [1.87, 1.93], "N5–Ti(s)": [2.47]}, "own_bonds_Å": {"C1–H2": 1.09, "C1–H3": 1.09, "C1–H4": 1.09, "N5–H6": 1.03}, "bader_charge_e": -1.33, "bader_charges_e": {"C1": -0.17, "H2": 0.05, "H3": 0.04, "H4": 0.04, "N5": -1.67, "H6": 0.38}, "work_function_eV": {"clean": 4.3, "with_it": 3.96}, "d_band_centre_of_the_bonded_atoms_when_clean_eV": 1.23, "largest_move_of_a_slab_atom_Å": 0.23, "wavenumbers_cm-1": "564i 76 128 155 195 424 490 640 686 698 889 1039 1359 1392 2968 3103 3125 3357", "structure_Å": "C1 0.00 0.00 2.41; H2 -0.85 -0.23 3.06; H3 0.91 -0.56 2.65; H4 0.15 1.08 2.26; N5 -1.07 -0.84 0.83; H6 -1.17 -1.71 1.36; Al(s) 0.51 -0.06 0.04; Ti(s) -0.95 -2.20 -1.23; Al(s) -2.52 0.04 0.03"}}, "run_times": ["a search for a fragment's poses with the learned potential PET-MAD (90 atoms): 229 s on 16 vCPUs (AMD EPYC).", "a search for a step's saddles with the learned potential PET-MAD (90 atoms): 1,272 s on 16 vCPUs (AMD EPYC).", "rev-vdW-DF2 search for a saddle and its ends in our DFT code, with the learned potential PET-MAD choosing the steps, 2 runs (90 atoms): 432 to 1,427 s each on 16 vCPUs (AMD EPYC, Intel Xeon).", "rev-vdW-DF2 relaxation of a slab in our DFT code (84 atoms): 22 s on 16 vCPUs (AMD EPYC).", "rev-vdW-DF2 single point on a slab in our DFT code, with a search for lower electronic states, 3 runs (84 to 90 atoms): 16 to 228 s each on 16 vCPUs (AMD EPYC).", "r²SCAN+rVV10 single point on a slab in our DFT code, with a search for lower electronic states, 2 runs (84 to 90 atoms): 87 to 310 s each on 16 vCPUs (AMD EPYC, Intel Xeon).", "optB88-vdW single point on a slab in our DFT code, with a search for lower electronic states, 2 runs (84 to 90 atoms): 23 to 60 s each on 16 vCPUs (AMD EPYC).", "RPBE single point on a slab in our DFT code, with a search for lower electronic states, 2 runs (84 to 90 atoms): 21 to 34 s each on 16 vCPUs (AMD EPYC).", "searches for saddles and their ends with a learned potential, and not DFT (90 atoms): 6 s on one shared H100.", "rev-vdW-DF2 force constants of an adsorbate by finite differences in our DFT code (90 atoms): 1,533 s on 16 vCPUs (Intel Xeon)."]}